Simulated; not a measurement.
{"formula": "NbVO4", "space_group": "P2_1/c", "property": "magnetic ground state among collinear orders", "method": {"name": "r²SCAN+U (U = 1 eV on V)", "program": "dft", "known_error": "On oxides and halides with a U in our tests, it told rightly whether a magnet has a net moment or is an antiferromagnet in 158 of 184, missed measured ordered moments by 0.3 μB on average, and gave an order to 10 of 11 that really have none. Its competing phases and elements may have used any of our builds. Put on one zero, their energies agreed within 0.13 meV per atom in nine of ten, but about one magnetic run in fifty ended in another state."}, "notes": ["The moments are spins alone, and a site's is that within a sphere whose radius is about 0.4 of its atom's shortest bond.", "In our tests on oxides, the gap in r²SCAN with a U missed measured ones by 0.5 eV on average, and was about as often too wide as too narrow."], "caution": "Some of these results are doubtful; see the notes after them.", "values": {"magnetic_order": "ferromagnetic", "kind_of_order_is_decided_in_this_method": true, "net_moment_μB_per_formula_unit": 2.0, "magnetisation_T": 0.35, "site_moments_μB": {"Nb": 0.04, "V": 1.5}, "list_of_orders": [{"order": "parallel spins", "energy_meV_per_magnetic_atom": 0}, {"order": "spins opposed in none of the V–V pairs at 3.52 Å, none at 3.71 Å and half at 5.55 Å", "energy_meV_per_magnetic_atom": 0.6}, {"order": "spins opposed in none of the V–V pairs at 3.52 Å, all at 3.71 Å and half at 5.55 Å", "energy_meV_per_magnetic_atom": 9.6}, {"order": "spins opposed in none of the V–V pairs at 3.52 Å, all at 3.71 Å and all at 5.55 Å", "energy_meV_per_magnetic_atom": 9.9}, {"order": "spins opposed in all of the V–V pairs at 3.52 Å, none at 3.71 Å and all at 5.55 Å", "energy_meV_per_magnetic_atom": 20}]}, "structure": {"cell": {"a": 7.131, "b": 5.07, "c": 7.421, "beta": 100.64}, "sites": [["Nb", "4e", 0.1799, 0.2453, 0.3552], ["V", "4e", 0.3306, 0.7446, 0.1804], ["O", "4e", 0.0753, 0.5772, 0.1992], ["O", "4e", 0.1924, 0.0814, 0.0771], ["O", "4e", 0.3045, 0.5807, 0.9251], ["O", "4e", 0.4203, 0.0999, 0.8019]], "relaxed_in": "r²SCAN+U (U = 1 eV on V)", "starting_structure": "a calculated one from the Alexandria database"}, "ground_state": {"method": "r²SCAN+U", "program": "dft", "energy_above_hull_meV_per_atom": 7}, "notes_on_the_results": {"notes": ["By their coarse meshes of k-points, the list's energies can be several meV off.", "The crystal lies 7 meV per atom above another structure of this formula, one from OQMD in space group C2/m.", "This is the lowest state found from 16 collinear starts. The list's distances and energies, per V, are from rougher runs with fewer k-points, on the structure relaxed from parallel spins. With the full k-points, and relaxed only where that promised a gain, the best other state lies 0.6 meV per V higher. The list leaves out further states, from +10.9 up.", "The electrons with a U may settle in several states, and this is the lowest that a search found in this cell."]}}